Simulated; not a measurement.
{"formula": "UGeTe", "space_group": "I4/mmm", "property": "Bader charges", "method": {"name": "r²SCAN, with Bader's analysis of the density", "program": "our DFT code", "known_error": "In our tests on over 100 crystals, our DFT code's and VASP's mean charges of an element differed by 0.01 e in the median, and by about 0.3 e at most, in perchlorates, where our DFT code's match a calculation with all the electrons."}, "notes": ["A Bader charge is not an oxidation state: in a salt it's usually smaller, and in an alloy it also counts how the atoms share the space.", "Our own script averages the atoms' charges, and gives any maximum of the density on a bond between two like atoms of a non-metal or metalloid to those atoms.", "Electrons between the atoms, as in an electride, count as an atom's unless the density has a maximum there.", "The values leave out spin–orbit coupling.", "The remaining notes are on the crystal's structure and ground state.", "A partly filled 5f shell has several states in r²SCAN, and a calculation can end in one that is up to 0.1 eV per atom above the lowest, with another gap and another ranking of the magnetic orders. In our tests, r²SCAN's volumes for metals with moments on uranium ran from 4% too small to 7% too large.", "DFT can miss strong correlation in the 5f bands of uranium, so the real states at the Fermi level may be quite different.", "r²SCAN can give a metal moments that are too large, or that the real one lacks, and can choose the wrong order."], "caution": "The crystal's structure or ground state is in some doubt; see the notes after the results.", "values": {"mean_charges_e": {"U": 1.56, "Ge": -0.65, "Te": -0.92}, "mean_basin_volumes_Å3": {"U": 21.5, "Ge": 22.8, "Te": 32.4}}, "structure": {"cell": {"a": 4.114, "c": 18.142}, "sites": [["U", "4e", 0, 0, 0.1222], ["Ge", "4c", 0, 0.5, 0], ["Te", "4e", 0, 0, 0.3126]], "relaxed_in": "r²SCAN", "starting_structure": "a measured one from the Crystallography Open Database"}, "ground_state": {"method": "r²SCAN", "program": "our DFT code", "energy_above_hull_meV_per_atom": 40, "magnetic_order": "antiferromagnetic"}, "notes_on_the_results": {"notes": ["The remaining notes are on the crystal's structure and ground state.", "An estimate puts this formula's other structure higher. It rests on a stored DFT result in our DFT code's r²SCAN.", "The ground state's moments on uranium are the spins alone, without the orbital moments that spin–orbit coupling brings. The real moments on uranium, and their order, may be quite different, and in many such metals they vanish."]}, "run_times": {"this_property": ["Our DFT code, r²SCAN single point with Bader charges (12 atoms, 288 k-points, spin-polarised): 89 s on 16 vCPUs (Intel Xeon)."]}}